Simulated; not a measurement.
{"material": "Mo₂C on AlN(0001)", "family": "contacts to nitride semiconductors", "design": {"semiconductor": "AlN", "face": "(0001)", "contact": "Mo2C"}, "name": "Mo₂C on AlN(0001)", "semiconductor": "AlN", "semiconductor_face": "(0001)", "contact": "Mo2C", "contact_structure": "ζ-Fe₂N type", "contact_space_group": "Pbcn", "spin": "none, so any magnetic order is left out", "terminating_element": null, "segregated_element": null, "method": "Periodic cells of alternating semiconductor and contact, each with two interfaces and its own orientation of the contact, which takes the strain. The learned potential PET-MAD chose each cell's endings and arrangement. Our DFT code then relaxed all but the semiconductor's middle in r²SCAN (PAW, 480 eV). A barrier joins r²SCAN's Fermi level to the bulk's HSE06 band edges through the electrostatic potential in that middle, with spin–orbit coupling in the valence edge. It is the named face's, and the interface energy is the mean of that face's and the opposite one's. The interface energy is against the bulk semiconductor and the strained contact, whose strain energy is the learned potential's, at the chemical potentials given, which are in the middle of any range that is left free, and against the pure element for any added atoms. That with no reservoir has each cell at the potentials that favour it least, of those that the two crystals allow. A relaxation has settled once its forces are under 0.12 eV/Å and the next step promises under 0.03 eV, or once they are under 0.35 eV/Å and two steps have gained under 0.03 eV.", "check_against_measurements": {"summary": "This method failed its comparison with measurements on such contacts. Against published electron barriers of 13 contacts on GaN and AlN, it was 1.16 eV off (root mean square), though studies of n-type and p-type layers differ by more than that among themselves. Within one study, the difference between two contacts was 1.00 eV off, which is worse than the 0.42 eV of predicting none. AlGaN₂, BN, most compounds and interface energies are unchecked. That comparison came before the search was made to favour stoichiometric faces, and a rerun of most of its cases was still worse than predicting none. The calculated gaps of GaN and AlN are 3.15 and 5.61 eV, against a measured 3.43 (Liu et al., MRS Proceedings) and 6.02 (Physical Review B 82, 075208, 2010). So these values are this method's, and aren't known to be a real contact's.", "properties": {}}, "notes": ["with one cell, the barrier is that of the arrangement found, and another search could give a different one", "on this polar face the barrier is rough, as the potential's slope in the semiconductor's middle is followed in a straight line to the face", "every interface is clean and at 0 K; the search lets the outer 3 to 4 Å of each crystal mix, which for a reactive metal can take up most or all of the contact, as that may be only 11 Å thick", "the search is short and can miss the lowest arrangement, and the barriers have no image lowering or band bending", "the k-mesh is shifted to leave out the zone's centre, so states at a band's very edge aren't sampled; a negative barrier means that the Fermi level lies in the band, and its size is rough", "VASP supplied the band edges' small steps from the k-mesh to the true extrema, and the spin–orbit shift", "in choosing the cells, any more or less N than a stoichiometric face has was priced at whichever end of the semiconductor's range of chemical potentials favours it least", "the search could add or remove outer atoms, so the element that meets the contact needn't be the one that usually ends this face"], "electron_barrier_eV": 1.45, "hole_barrier_eV": 4.16, "hse06_band_gap_eV": 5.61, "interface_energy_J_per_m2": 2.25, "interface_energy_with_no_reservoir_J_per_m2": 2.31, "values_are": "means over the cells", "cells_without_a_result": 0, "barrier_standard_error_eV": 0.27, "barrier_standard_error_is": "from the 0.27 eV by which such a contact's cells usually scatter", "chemical_potentials_against_the_elements_eV": {"Al": -1.63, "N": -1.63, "Mo": -0.13, "C": -0.26}, "cells": [{"contact_face": "(100)", "contact_strains_percent": [3.2, 2.7], "area_angstrom2": 33.4, "formula": "C11Al36Mo24N36", "electron_barrier_eV": 1.45, "hole_barrier_eV": 4.16, "interface_energy_J_per_m2": 2.25, "rough_electron_barrier_at_the_opposite_face_eV": 3.3, "k_mesh": [6, 4, 1], "largest_force_eV_per_angstrom": 0.063, "relaxation_settled": true, "thickest_mixed_layer_angstrom": 0.0, "contact_atoms": 35, "contact_atoms_over_3.6_angstrom_from_the_semiconductors": 25, "structure_from_the_learned_potential": {"lattice_angstrom": [[0.0, 5.38, 0.0], [-6.212, 0.0, 0.0], [-1.56, -0.853, 36.024]], "species": ["C", "C", "C", "Mo", "Mo", "Mo", "Mo", "N", "N", "N", "N", "Al", "Al", "Al", "Al", "N", "N", "N", "N", "Al", "Al", "Al", "Al", "N", "N", "N", "N", "Al", "Al", "Al", "Al", "N", "N", "N", "N", "Al", "Al", "Al", "Al", "N", "N", "N", "N", "Al", "Al", "Al", "Al", "N", "N", "N", "N", "Al", "Al", "Al", "Al", "N", "N", "N", "N", "Al", "Al", "Al", "Al", "N", "N", "N", "N", "Al", "Al", "Al", "Al", "N", "N", "N", "N", "Al", "Al", "Al", "Al", "Mo", "Mo", "Mo", "Mo", "C", "C", "Mo", "Mo", "Mo", "Mo", "C", "C", "Mo", "Mo", "Mo", "Mo", "C", "C", "Mo", "Mo", "Mo", "Mo", "C", "C", "Mo", "Mo", "Mo", "Mo"], "cartesian_positions_angstrom": [[-1.552, 4.497, -13.41], [-6.192, 1.754, -13.366], [-3.115, 1.764, -13.153], [-1.514, 2.759, -12.323], [-3.253, 5.245, -12.308], [-6.071, 5.278, -12.323], [-4.68, 2.818, -12.314], [-0.002, -0.001, -10.24], [-3.104, 5.379, -10.237], [-1.548, 2.686, -10.234], [-4.657, 2.68, -10.221], [-4.661, 4.477, -9.68], [-1.551, 4.479, -9.664], [-3.103, 1.792, -9.658], [-6.21, 1.789, -9.659], [-4.659, 4.482, -7.78], [-1.553, 4.482, -7.778], [-3.104, 1.791, -7.775], [-6.212, 1.79, -7.774], [-4.659, 2.69, -7.171], [-3.108, 5.377, -7.169], [-6.211, 5.377, -7.168], [-1.553, 2.688, -7.167], [-3.107, 5.378, -5.277], [-4.659, 2.688, -5.278], [0.0, -0.002, -5.277], [-1.553, 2.69, -5.276], [-4.659, 4.481, -4.676], [-0.0, 1.792, -4.676], [-1.553, 4.483, -4.676], [-3.106, 1.792, -4.676], [-4.659, 4.483, -2.781], [0.0, 1.793, -2.781], [-1.553, 4.483, -2.781], [-3.106, 1.793, -2.781], [-3.106, 5.38, -2.193], [-4.659, 2.69, -2.193], [0.0, 0.0, -2.193], [-1.553, 2.69, -2.193], [-3.106, 5.38, -0.294], [-4.659, 2.69, -0.294], [0.0, 0.0, -0.294], [-1.553, 2.69, -0.294], [-4.659, 4.483, 0.294], [0.0, 1.793, 0.294], [-1.553, 4.483, 0.294], [-3.106, 1.793, 0.294], [-4.659, 4.483, 2.193], [0.0, 1.793, 2.193], [-1.553, 4.483, 2.193], [-3.106, 1.793, 2.193], [-3.106, 5.38, 2.781], [-4.659, 2.69, 2.781], [0.0, 0.0, 2.781], [-1.553, 2.69, 2.781], [-3.106, 5.381, 4.697], [-4.659, 2.69, 4.698], [-0.0, -0.0, 4.698], [-1.554, 2.691, 4.698], [-4.658, 4.484, 5.254], [-0.001, 1.794, 5.254], [-1.554, 4.484, 5.257], [-3.105, 1.794, 5.257], [-0.002, 1.796, 7.182], [-4.656, 4.485, 7.182], [-1.553, 4.484, 7.188], [-3.104, 1.794, 7.188], [0.003, 5.382, 7.721], [-4.661, 2.691, 7.721], [-3.107, 5.382, 7.73], [-1.552, 2.692, 7.73], [-6.205, 5.378, 9.652], [-4.668, 2.689, 9.651], [-3.11, 0.006, 9.673], [-1.55, 2.696, 9.674], [-3.12, 1.806, 10.214], [-1.542, 4.496, 10.216], [-4.668, 4.475, 10.221], [-6.205, 1.785, 10.22], [-3.081, 5.354, 12.262], [-1.576, 2.662, 12.261], [-4.647, 2.708, 12.304], [-0.005, 0.021, 12.304], [-1.527, 0.914, 13.406], [-3.126, 3.603, 13.406], [-4.737, 4.562, 14.464], [-6.126, 1.869, 14.463], [-1.538, 4.473, 14.504], [-3.118, 1.781, 14.499], [-4.667, 0.915, 15.69], [-6.199, 3.603, 15.683], [-1.559, 2.716, 16.819], [-3.094, 5.4, 16.82], [-4.688, 2.681, 16.841], [-6.177, 5.361, 16.846], [-3.106, 3.612, 17.969], [-1.549, 0.918, 17.957], [-4.683, 4.538, 19.099], [-6.213, 1.885, 19.087], [-3.066, 1.832, 19.119], [-1.555, 4.507, 19.109], [-4.663, 0.947, 20.146], [-6.211, 3.646, 20.268], [-1.533, 2.723, 21.42], [-3.153, 5.436, 21.517], [-4.703, 2.681, 21.435], [-6.162, 5.429, 21.455]]}, "structure_relaxed_in_r2scan": {"lattice_angstrom": [[0.0, 5.38, 0.0], [-6.212, 0.0, 0.0], [-1.567, -0.853, 36.101]], "species": ["C", "C", "C", "Mo", "Mo", "Mo", "Mo", "N", "N", "N", "N", "Al", "Al", "Al", "Al", "N", "N", "N", "N", "Al", "Al", "Al", "Al", "N", "N", "N", "N", "Al", "Al", "Al", "Al", "N", "N", "N", "N", "Al", "Al", "Al", "Al", "N", "N", "N", "N", "Al", "Al", "Al", "Al", "N", "N", "N", "N", "Al", "Al", "Al", "Al", "N", "N", "N", "N", "Al", "Al", "Al", "Al", "N", "N", "N", "N", "Al", "Al", "Al", "Al", "N", "N", "N", "N", "Al", "Al", "Al", "Al", "Mo", "Mo", "Mo", "Mo", "C", "C", "Mo", "Mo", "Mo", "Mo", "C", "C", "Mo", "Mo", "Mo", "Mo", "C", "C", "Mo", "Mo", "Mo", "Mo", "C", "C", "Mo", "Mo", "Mo", "Mo"], "cartesian_positions_angstrom": [[-1.537, 4.505, -13.337], [-6.201, 1.791, -13.427], [-3.094, 1.774, -13.138], [-1.494, 2.751, -12.329], [-3.264, 5.291, -12.315], [-6.082, 5.38, -12.317], [-4.673, 2.734, -12.33], [-0.002, -0.0, -10.215], [-3.112, 5.377, -10.228], [-1.553, 2.694, -10.216], [-4.658, 2.693, -10.208], [-4.665, 4.48, -9.671], [-1.555, 4.484, -9.664], [-3.109, 1.795, -9.663], [-6.209, 1.794, -9.671], [-4.659, 4.483, -7.751], [-1.554, 4.485, -7.754], [-3.105, 1.791, -7.754], [-6.212, 1.792, -7.754], [-4.66, 2.691, -7.177], [-3.108, 5.378, -7.172], [-6.211, 5.38, -7.175], [-1.552, 2.69, -7.176], [-3.106, 5.381, -5.265], [-4.658, 2.69, -5.266], [-0.001, 0.001, -5.266], [-1.553, 2.691, -5.267], [-4.659, 4.483, -4.689], [0.0, 1.793, -4.689], [-1.553, 4.483, -4.688], [-3.106, 1.794, -4.688], [-4.659, 4.483, -2.781], [0.0, 1.793, -2.781], [-1.553, 4.483, -2.781], [-3.106, 1.793, -2.781], [-3.106, 5.38, -2.193], [-4.659, 2.69, -2.193], [0.0, 0.0, -2.193], [-1.553, 2.69, -2.193], [-3.106, 5.38, -0.294], [-4.659, 2.69, -0.294], [0.0, 0.0, -0.294], [-1.553, 2.69, -0.294], [-4.659, 4.483, 0.294], [0.0, 1.793, 0.294], [-1.553, 4.483, 0.294], [-3.106, 1.793, 0.294], [-4.659, 4.483, 2.193], [0.0, 1.793, 2.193], [-1.553, 4.483, 2.193], [-3.106, 1.793, 2.193], [-3.106, 5.38, 2.781], [-4.659, 2.69, 2.781], [0.0, 0.0, 2.781], [-1.553, 2.69, 2.781], [-3.105, 5.381, 4.688], [-4.658, 2.69, 4.69], [-0.001, 0.0, 4.69], [-1.554, 2.691, 4.687], [-4.657, 4.484, 5.262], [-0.002, 1.794, 5.263], [-1.555, 4.482, 5.268], [-3.104, 1.792, 5.268], [-0.004, 1.794, 7.17], [-4.656, 4.484, 7.169], [-1.557, 4.481, 7.18], [-3.101, 1.791, 7.179], [0.002, 5.379, 7.74], [-4.66, 2.689, 7.739], [-3.108, 5.38, 7.764], [-1.551, 2.69, 7.766], [-6.206, 5.376, 9.634], [-4.665, 2.687, 9.632], [-3.114, 0.005, 9.675], [-1.545, 2.694, 9.679], [-3.126, 1.811, 10.257], [-1.536, 4.502, 10.257], [-4.675, 4.465, 10.254], [-6.193, 1.776, 10.254], [-3.079, 5.364, 12.302], [-1.584, 2.675, 12.298], [-4.666, 2.724, 12.384], [0.008, 0.037, 12.378], [-1.576, 0.908, 13.434], [-3.079, 3.593, 13.436], [-4.692, 4.506, 14.526], [-6.175, 1.811, 14.522], [-1.539, 4.494, 14.593], [-3.117, 1.802, 14.594], [-4.676, 0.9, 15.751], [-6.194, 3.594, 15.746], [-1.583, 2.699, 16.845], [-3.083, 5.38, 16.845], [-4.68, 2.698, 16.872], [-6.184, 5.381, 16.877], [-3.088, 3.593, 18.031], [-1.569, 0.92, 18.031], [-4.652, 4.541, 19.197], [-6.21, 1.889, 19.186], [-3.054, 1.834, 19.213], [-1.597, 4.529, 19.209], [-4.683, 0.952, 20.247], [-6.202, 3.644, 20.326], [-1.518, 2.774, 21.532], [-3.126, 5.391, 21.58], [-4.661, 2.718, 21.508], [-6.197, 5.393, 21.494]]}}], "notes_on_the_results": {"notes": ["the search could add or remove atoms at the chemical potentials given, as if from a reservoir, and the interface energy includes what that gained; had the two crystals been their only source, with pure elements left over, the same cells would give 2.31 J/m², or less if those elements reacted in turn"]}, "run_times": ["structure search with the learned potential PET-MAD, 3 runs (107 to 236 atoms): 527 to 1,425 s each on 16 vCPUs (AMD EPYC).", "r²SCAN relaxation in our DFT code (107 atoms): 126 s on 16 vCPUs (Intel Xeon).", "r²SCAN single point in our DFT code (107 atoms): 240 s on 16 vCPUs (AMD EPYC)."]}